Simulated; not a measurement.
{"material": "amorphous SiO₂/largely crystalline HfO₂ with an oxide layer of 50% B and 50% V", "family": "dipole layers between amorphous silica and largely crystalline hafnia", "design": {"dopant": "B", "codopant": "V", "share": 50}, "added_cations_1e14_per_cm2": {"B": 3.63, "V": 3.63}, "method": "Learned potentials made this structure. NEP89 quenched the two films, and PET-MAD relaxed them, and then, with every mass set to 25 u, melted the middle of the stack at 5000 K, held it at 3200 K for 4.5 ps, cooled it to 1400 K in 9 ps and then to 100 K, and relaxed it. r²SCAN at 500 eV (PAW, Γ point, dipole correction) then relaxed it for up to 12 steps, towards 0.12 eV/Å. Atoms tagged 0 stayed where the potentials put them, and those tagged 2 moved as one body. The undoped stacks' and crystalline oxides' values were calculated beforehand in the DFT code, with the same PAW files. A threshold shift is the vacuum step of a blank, which is the same stack with a layer of HfO₂, less this stack's.", "check_against_measurements": "This method missed its check: for six elements, differences between mean shifts were 0.32 V off, where 0.25 was allowed and predicting no change gives 0.44. That supports a large change's direction, and not its size. The other quantities are unchecked. No measured shift was compared for B. No measured shift was compared for V.", "limits": "There is no silicon channel, gate metal or fixed charge, and the layer was put at the interface by hand. The potentials have no explicit long-range electrostatics. PET-MAD's energies favour large dipoles more than r²SCAN's do, so it probably exaggerates differences between layers. The slab's free faces can set its gap. The melt's height is fixed by an assumed volume for each oxide, which the added thickness mostly repeats.", "note": "This is one small glass. Its step scatters from glass to glass by 0.6 to 1.2 V, depending on the layer, so only the mean of many is a prediction. A state's shares are as the DFT code divides it among the atoms, and another division would give other shares.", "zero_of_the_shifts": "The blank only adds HfO₂ to HfO₂, which should shift nothing, yet its vacuum step lies 0.26 ± 0.05 V from that of the stack with no layer, for an unknown cause. So the zero of these shifts is unsure by about that much, and those from the blank were mostly more negative than the measured ones. This layer's mean shift is negative from the blank and positive from the stack with no layer, so the calculation doesn't show which way it moves a threshold.", "threshold_shift_of_all_cells_V": {"mean": -0.164, "standard_error": 0.074, "cells": 119, "mean_from_the_stack_with_no_layer": 0.111}, "r2SCAN": {"vacuum_step_hafnia_less_silica_eV": -0.296, "slab_gap_eV": 1.66, "highest_filled_state_shares": {"Si": 0.0, "O": 0.96, "Hf": 0.04, "B": 0.0, "V": 0.0}, "lowest_empty_state_shares": {"Si": 0.02, "O": 0.25, "Hf": 0.02, "B": 0.0, "V": 0.71}, "threshold_shift_V": -1.796, "largest_force_left_eV_per_angstrom": 0.088, "dopants": {"B": {"effective_coordination_number": 2.98, "oxygen_bond_angstrom": 1.365, "share_of_its_oxygens_on_Si": 0.27, "share_of_its_oxygens_on_Hf": 0.55}, "V": {"effective_coordination_number": 3.62, "oxygen_bond_angstrom": 1.712, "share_of_its_oxygens_on_Si": 0.18, "share_of_its_oxygens_on_Hf": 0.71}}, "Si_O_Si_bridges": 44, "oxygens_on_one_Si": 8, "O_O_bonds": 0}, "structure_from_the_learned_potentials": {"cell_angstrom": [10.5, 10.5, 29.0], "elements": "Si O Si Si Si O O O O Si O O Si O O O O O Si O O Si O O Si Si O Si O Si O O O O Si O O Si O Si O O O Si Si O Si Si Si O Si O O O Si O O O O O O O O Si O O O O O Si O O O Hf Hf Hf Hf Hf Hf O Hf O Hf O O O O O Hf Hf O O O O Hf O O O Hf O O O O O Hf O O O O Hf Hf Hf Hf O O O O O O O O Hf O Hf O O O Hf O O O O Hf O O O O Hf O Hf O O Hf O O O B O O O O V O O V B B O V O O V B O O O O O", "tags": "111101100011101111100011001001100010010001111001001111000110010000110111121221211111212122211222211112121211212212112211112112211122112222221222111111111111111111111111", "positions_angstrom": [[9.749, 8.268, 11.599], [9.889, 9.869, 11.479], [6.866, 7.797, 11.839], [2.681, 7.893, 9.239], [8.864, 7.868, 6.23], [10.032, 1.94, 11.683], [2.236, 7.368, 10.718], [5.533, 2.681, 6.568], [7.373, 4.471, 5.928], [2.384, 2.802, 8.784], [1.978, 5.949, 13.165], [9.138, 3.803, 10.089], [5.478, 5.143, 11.495], [10.433, 10.126, 8.459], [3.335, 8.122, 12.991], [8.735, 1.102, 9.676], [9.661, 7.689, 10.064], [3.204, 1.601, 9.541], [8.202, 7.504, 9.322], [9.747, 3.645, 5.279], [7.304, 3.575, 8.372], [9.928, 2.061, 5.659], [5.755, 6.709, 11.413], [0.533, 7.887, 12.514], [4.35, 5.27, 8.688], [6.373, 3.944, 7.078], [3.358, 9.383, 9.353], [0.784, 9.171, 7.447], [3.167, 4.187, 8.569], [1.035, 4.636, 13.237], [0.211, 4.461, 11.892], [6.188, 0.344, 5.549], [8.029, 0.079, 7.394], [1.421, 7.861, 8.132], [10.432, 3.264, 10.827], [2.064, 2.247, 7.32], [4.922, 0.519, 7.902], [6.045, 0.81, 11.854], [10.311, 8.581, 6.31], [8.949, 4.845, 6.061], [3.718, 6.763, 8.767], [10.498, 4.786, 14.53], [8.416, 7.693, 12.362], [8.46, 4.564, 8.885], [4.184, 0.32, 9.328], [1.906, 10.106, 6.763], [2.13, 1.106, 6.187], [9.06, 0.709, 11.213], [5.07, 1.144, 6.402], [5.334, 5.141, 7.419], [4.674, 7.934, 13.938], [6.088, 8.244, 13.212], [5.332, 0.375, 10.466], [7.812, 5.935, 9.435], [7.746, 10.481, 5.789], [3.649, 1.097, 5.603], [9.071, 6.394, 5.556], [5.112, 4.723, 10.001], [6.067, 2.429, 12.042], [9.815, 1.931, 7.288], [0.899, 1.515, 5.188], [5.33, 0.108, 13.063], [9.45, 4.824, 7.618], [9.256, 0.728, 8.227], [8.181, 7.773, 7.716], [7.981, 8.925, 5.349], [4.264, 4.807, 12.518], [7.634, 0.443, 11.902], [8.751, 1.072, 5.072], [2.058, 7.373, 12.322], [7.17, 8.374, 10.277], [1.105, 3.057, 9.754], [1.7, 0.985, 20.31], [7.037, 9.226, 23.499], [8.386, 7.573, 18.445], [8.787, 6.642, 22.4], [5.284, 1.39, 22.398], [3.325, 5.152, 19.777], [5.285, 6.64, 22.401], [7.974, 3.045, 13.446], [8.095, 4.334, 17.987], [4.534, 8.905, 15.266], [0.207, 5.501, 19.675], [4.161, 4.062, 18.139], [1.784, 0.021, 23.869], [1.598, 3.809, 20.154], [0.04, 5.234, 21.921], [2.562, 4.546, 15.639], [0.036, 9.229, 23.5], [1.785, 6.64, 22.405], [0.032, 10.483, 21.916], [1.713, 5.007, 18.031], [6.744, 2.861, 18.527], [3.533, 10.478, 21.914], [0.036, 3.977, 23.502], [7.036, 2.504, 22.11], [1.783, 2.827, 23.925], [4.792, 6.588, 20.067], [0.932, 5.684, 16.349], [6.89, 4.579, 12.059], [9.101, 6.594, 20.127], [8.787, 8.078, 23.927], [0.853, 1.948, 17.886], [5.285, 0.019, 23.87], [7.265, 0.281, 19.748], [0.036, 7.759, 22.11], [9.79, 5.791, 17.587], [3.635, 1.949, 15.974], [8.783, 0.02, 23.874], [3.451, 0.116, 19.752], [8.787, 1.391, 22.4], [3.536, 9.227, 23.498], [0.266, 2.336, 19.821], [1.785, 8.081, 23.928], [5.329, 1.169, 20.24], [3.65, 1.775, 18.602], [7.037, 10.477, 21.914], [3.535, 7.753, 22.112], [2.468, 10.158, 15.229], [2.242, 9.852, 18.072], [4.466, 8.925, 19.636], [4.393, 0.538, 14.737], [0.035, 2.511, 22.107], [2.66, 2.976, 17.233], [1.866, 6.504, 20.257], [7.036, 7.753, 22.111], [8.782, 5.269, 23.872], [3.005, 8.587, 16.71], [8.947, 1.309, 20.239], [1.626, 7.434, 16.026], [5.286, 2.827, 23.924], [3.532, 5.226, 21.918], [0.097, 10.347, 17.63], [4.973, 3.803, 20.406], [7.033, 5.227, 21.916], [3.534, 2.504, 22.111], [5.283, 5.268, 23.874], [3.534, 3.975, 23.502], [8.787, 2.828, 23.927], [1.783, 1.392, 22.396], [2.072, 3.421, 13.386], [5.286, 8.078, 23.925], [7.036, 3.975, 23.5], [1.785, 5.27, 23.881], [7.481, 8.662, 16.754], [3.803, 7.3, 18.046], [2.163, 2.061, 13.683], [7.806, 5.518, 14.61], [5.092, 3.882, 14.828], [9.472, 3.858, 19.374], [7.163, 5.972, 18.062], [7.144, 10.314, 16.823], [6.012, 0.05, 18.057], [8.585, 0.473, 17.713], [8.646, 4.197, 14.619], [6.972, 3.31, 12.521], [1.269, 0.293, 15.06], [3.262, 1.438, 13.324], [5.137, 2.814, 19.127], [0.184, 10.291, 15.715], [1.113, 1.482, 14.374], [3.942, 4.81, 14.296], [4.403, 7.633, 19.254], [7.634, 8.932, 19.625], [6.385, 0.573, 15.508], [4.54, 6.443, 14.615], [10.114, 8.56, 18.099], [8.543, 3.54, 16.191]]}, "structure_after_r2SCAN": {"cell_angstrom": [10.5, 10.5, 29.0], "elements": "Si O Si Si Si O O O O Si O O Si O O O O O Si O O Si O O Si Si O Si O Si O O O O Si O O Si O Si O O O Si Si O Si Si Si O Si O O O Si O O O O O O O O Si O O O O O Si O O O Hf Hf Hf Hf Hf Hf O Hf O Hf O O O O O Hf Hf O O O O Hf O O O Hf O O O O O Hf O O O O Hf Hf Hf Hf O O O O O O O O Hf O Hf O O O Hf O O O O Hf O O O O Hf O Hf O O Hf O O O B O O O O V O O V B B O V O O V B O O O O O", "tags": "111101100011101111100011001001100010010001111001001111000110010000110111121221211111212122211222211112121211212212112211112112211122112222221222111111111111111111111111", "positions_angstrom": [[9.713, 8.348, 11.571], [9.909, 9.937, 11.405], [6.815, 7.942, 11.775], [2.698, 7.918, 9.221], [8.864, 7.868, 6.23], [10.033, 2.013, 11.683], [2.241, 7.467, 10.714], [5.533, 2.681, 6.568], [7.373, 4.471, 5.928], [2.384, 2.802, 8.784], [2.023, 6.136, 13.136], [9.155, 3.878, 10.108], [5.48, 5.262, 11.49], [10.433, 10.126, 8.459], [3.262, 8.398, 12.977], [8.751, 1.169, 9.659], [9.636, 7.71, 10.061], [3.205, 1.609, 9.542], [8.184, 7.518, 9.312], [9.747, 3.645, 5.279], [7.304, 3.575, 8.372], [9.928, 2.061, 5.659], [5.706, 6.836, 11.388], [0.49, 7.974, 12.492], [4.35, 5.27, 8.688], [6.373, 3.944, 7.078], [3.388, 9.401, 9.333], [0.784, 9.171, 7.447], [3.167, 4.187, 8.569], [1.075, 4.828, 13.228], [0.292, 4.531, 11.876], [6.188, 0.344, 5.549], [8.029, 0.079, 7.394], [1.421, 7.861, 8.132], [10.455, 3.331, 10.833], [2.064, 2.247, 7.32], [4.922, 0.519, 7.902], [6.098, 0.953, 11.828], [10.311, 8.581, 6.31], [8.949, 4.845, 6.061], [3.718, 6.763, 8.767], [10.524, 5.032, 14.49], [8.356, 7.833, 12.327], [8.452, 4.582, 8.886], [4.202, 0.34, 9.339], [1.906, 10.106, 6.763], [2.13, 1.106, 6.187], [9.079, 0.783, 11.198], [5.07, 1.144, 6.402], [5.334, 5.141, 7.419], [4.637, 8.213, 13.883], [6.008, 8.513, 13.07], [5.342, 0.423, 10.487], [7.787, 5.952, 9.424], [7.746, 10.481, 5.789], [3.649, 1.097, 5.603], [9.071, 6.394, 5.556], [5.122, 4.777, 10.011], [6.236, 2.576, 11.893], [9.815, 1.931, 7.288], [0.899, 1.515, 5.188], [5.382, 0.394, 13.104], [9.45, 4.824, 7.618], [9.256, 0.728, 8.227], [8.181, 7.773, 7.716], [7.981, 8.925, 5.349], [4.285, 4.915, 12.518], [7.659, 0.484, 11.88], [8.751, 1.072, 5.072], [2.045, 7.558, 12.308], [7.147, 8.438, 10.2], [1.105, 3.071, 9.745], [1.829, 1.422, 20.281], [7.165, 9.655, 23.479], [8.456, 7.983, 18.452], [8.915, 7.071, 22.38], [5.412, 1.819, 22.378], [3.449, 5.583, 19.759], [5.413, 7.068, 22.381], [8.018, 3.247, 13.447], [8.199, 4.752, 17.99], [4.556, 9.169, 15.223], [0.322, 5.935, 19.666], [4.252, 4.452, 18.121], [1.912, 0.45, 23.849], [1.741, 4.241, 20.129], [0.168, 5.662, 21.901], [2.619, 4.88, 15.63], [0.164, 9.658, 23.48], [1.913, 7.069, 22.385], [0.16, 10.912, 21.896], [1.766, 5.393, 17.985], [6.862, 3.258, 18.536], [3.662, 10.907, 21.894], [0.164, 4.406, 23.482], [7.165, 2.932, 22.09], [1.911, 3.256, 23.905], [4.94, 7.011, 20.087], [0.969, 6.022, 16.316], [6.919, 4.762, 12.046], [9.212, 7.019, 20.114], [8.915, 8.507, 23.907], [0.942, 2.353, 17.885], [5.413, 0.448, 23.85], [7.378, 0.712, 19.723], [0.165, 8.188, 22.09], [9.843, 6.196, 17.537], [3.606, 2.274, 15.931], [8.912, 0.448, 23.854], [3.561, 0.524, 19.737], [8.915, 1.82, 22.379], [3.664, 9.655, 23.478], [0.382, 2.773, 19.828], [1.913, 8.509, 23.908], [5.444, 1.593, 20.216], [3.78, 2.162, 18.569], [7.166, 10.905, 21.894], [3.663, 8.182, 22.092], [2.518, 10.452, 15.252], [2.32, 10.22, 18.067], [4.555, 9.329, 19.572], [4.423, 0.842, 14.75], [0.163, 2.94, 22.087], [2.734, 3.34, 17.243], [1.988, 6.927, 20.223], [7.165, 8.182, 22.091], [8.911, 5.698, 23.851], [3.065, 8.909, 16.742], [9.086, 1.72, 20.202], [1.679, 7.772, 16.064], [5.414, 3.256, 23.904], [3.66, 5.655, 21.898], [0.187, 10.734, 17.699], [5.09, 4.219, 20.392], [7.161, 5.656, 21.896], [3.663, 2.933, 22.09], [5.412, 5.697, 23.854], [3.662, 4.404, 23.481], [8.915, 3.256, 23.907], [1.911, 1.821, 22.376], [2.145, 3.661, 13.459], [5.414, 8.507, 23.905], [7.164, 4.404, 23.479], [1.913, 5.699, 23.861], [7.568, 9.051, 16.741], [3.875, 7.617, 18.08], [2.211, 2.29, 13.678], [7.844, 5.773, 14.519], [5.163, 4.18, 14.867], [9.594, 4.288, 19.361], [7.243, 6.368, 18.083], [7.228, 10.703, 16.813], [6.103, 0.435, 18.048], [8.658, 0.875, 17.7], [8.678, 4.448, 14.587], [7.062, 3.485, 12.472], [1.311, 0.571, 15.079], [3.308, 1.676, 13.292], [5.241, 3.23, 19.11], [0.245, 10.613, 15.788], [1.137, 1.703, 14.316], [3.98, 5.044, 14.298], [4.514, 8.02, 19.257], [7.699, 9.353, 19.607], [6.415, 0.927, 15.504], [4.555, 6.705, 14.508], [10.203, 8.952, 18.16], [8.585, 3.891, 16.19]]}, "run_times": ["melt and quench of 2 cells with the learned potential PET-MAD, 64 runs (168 atoms): 3,073 to 8,856 s each on 4 vCPUs (AMD EPYC, Intel Xeon).", "r²SCAN relaxation, 128 runs (168 atoms): 133 to 904 s each on 16 vCPUs (AMD EPYC, Intel Xeon).", "HSE06 single point, 4 runs (168 atoms): 426 to 1,150 s each on 16 vCPUs (AMD EPYC, Intel Xeon)."]}